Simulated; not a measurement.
{"formula": "AgAsO2", "space_group": "C2", "property": "piezoelectric response", "method": {"name": "r²SCAN, from the Berry phases and stresses of strained cells, the Born charges and the vibrations at Γ, at 0 K", "program": "dft", "known_error": "In our tests of r²SCAN on three crystals like wurtzite, d₃₃ was 2 to 20% from the measured one, and a soft crystal's coefficients, or those whose electrons' and atoms' parts largely cancel, can be much further off."}, "notes": ["The coefficients are the independent ones of one domain, in Voigt's notation, with x along a and y in the plane of a and b. e is for a held strain, and d for a free crystal. Both change sign in the inverted crystal.", "The remaining notes are on the crystal's structure and ground state.", "r²SCAN puts Cu's and Ag's filled d levels too high, so such a compound's gap is typically 0.8 to 1.5 eV too narrow, and can close."], "values": {"largest_longitudinal_e_C_per_m2": 0.7, "largest_longitudinal_d_pC_per_N": 12.4, "largest_shear_d_pC_per_N": 14.6, "size_of_hydrostatic_d_pC_per_N": 6.5, "largest_longitudinal_g_mV_m_per_N": 118, "largest_thickness_coupling_k2_percent": 6.5, "largest_shear_thickness_coupling_k2_percent": 3.9, "largest_clamped_film_e31f_C_per_m2": 0.3, "largest_harvesting_figure_GPa": 1.2, "e_C_per_m2": {"e14": -0.11, "e16": -0.06, "e21": -0.08, "e22": -0.7, "e23": -0.11, "e25": -0.04, "e34": -0.02, "e36": 0.01}, "d_pC_per_N": {"d14": -8.9, "d16": -7.5, "d21": 5.1, "d22": -12.4, "d23": 0.7, "d25": -5.0, "d34": -1.2, "d36": -0.3}, "elastic_constants_GPa": {"C11": 80.4, "C12": 36.9, "C13": 41.2, "C22": 72.5, "C23": 30.5, "C33": 74.8, "C44": 19.8, "C55": 14.8, "C66": 19.0, "C15": 13.8, "C25": 2.6, "C35": 0.1, "C46": -9.2}}, "structure": {"cell": {"a": 9.373, "b": 4.515, "c": 6.743, "beta": 110.75}, "sites": [["Ag", "4c", 0.1142, 0, 0.3272], ["As", "4c", 0.1657, 0.9406, 0.8324], ["O", "4c", 0.2131, 0.5579, 0.9033], ["O", "4c", 0.2255, 0.4964, 0.3197]], "relaxed_in": "r²SCAN", "starting_structure": "a calculated one from the Materials Project"}, "ground_state": {"method": "r²SCAN", "program": "dft", "energy_above_hull_meV_per_atom": 53, "magnetic_order": "none"}, "notes_on_the_results": {"notes": ["The longitudinal e is largest in size along b, at −0.70 C/m². Of that, +0.41 comes from the electrons with the atoms held, and −1.11 from the atoms' shifts.", "A plate's most nearly longitudinal thickness vibration has a coupling k² of up to 6.5%, with the plate's normal along b. Along it, the static permittivity with the cell held is 10.8, and the stiffness against stretching is 72 GPa. A shear thickness vibration's k² is up to 3.9%, with the normal along (x, y, z) = (−0.58, 0.79, 0.21). Its motion is along (x, y, z) = (0.62, 0.58, −0.53), with an e of 0.24 C/m² in size and a stiffness at zero field of 17.0 GPa. The static permittivity along that normal is 9.4.", "In a film that its substrate holds in the plane, the transverse coefficient e₃₁,f, which is the charge on its faces for a stretch in the plane, is up to 0.30 C/m² in size, with the film's normal along (x, y, z) = (−0.66, 0.52, 0.53). With that normal, e₃₁,f is −0.30 C/m² for a stretch along (x, y, z) = (0.16, 0.80, −0.58), against −0.02 for one across that. Of the −0.30, +0.21 comes from the electrons with the atoms held, and −0.51 from the atoms' shifts. The harvesting figure e₃₁,f²/ε is up to 1.2 GPa, with the normal along (x, y, z) = (−0.74, 0.49, 0.46), where e₃₁,f is 0.29 C/m² in size and the film's relative permittivity is 8.4.", "In size, the largest longitudinal d is 12.4 pC/N, along b. The largest voltage coefficient g of a plate with electrodes on its faces, which is d over the free crystal's permittivity, both along its normal, is 118 mV m/N, along b. The largest shear coefficient of any cut is 14.6 pC/N in size, with the field along (x, y, z) = (−0.60, 0.77, 0.19), and the shear in a plane that contains the field. The hydrostatic coefficient, which is the polarisation that an equal pressure on all sides gives, is 6.5 pC/N in size. For a field along the polar axis, in whichever sense gives the larger result, the least of the three principal strain coefficients is −6.3 pC/N."]}, "run_times": {"this_property": ["r²SCAN DFPT Γ-point phonons, permittivity and Born charges with their ground state (8 atoms, 120 k-points, further k-points of its own for the field's response): 57 s on 4 vCPUs (Intel Xeon 6975P-C).", "r²SCAN single point with Berry-phase polarisation, 9 runs (8 atoms, 144 k-points): 18 to 50 s each on 4 vCPUs (Intel Xeon), summing to 4.9 min.", "Together these used 23 vCPU-minutes."]}}